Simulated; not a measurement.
{"material": "amorphous Ta₀.₆Ga₀.₄O₂.₁ on GaN", "family": "amorphous insulators on GaN and silicon carbide", "design": {"channel": "GaN", "host": "Ta", "guest": "Ga", "share": 0.4, "nitrogen": 0}, "what": "one periodic stack of amorphous Ta₀.₆Ga₀.₄O₂.₁ and GaN(0001), with two interfaces", "formula": "Ga134Ta22H18N120O85", "method": "Quenched from the melt with the learned potential PET-MAD, and partly relaxed in r²SCAN with the channel's inner planes held. The barriers use this stack's line-up, HSE06 edges for the channel, and dielectric-dependent PBE0 edges for the vibrating glass. The channel is two mirrored halves, whose backs are capped with hydrogen and face each other across a gap.", "check_against_measurements": {"summary": "Barriers for holes were compared with 18 photoemission values from three groups, mostly of simple oxides on GaN. A change of insulator within one group's values was 0.63 eV off, against 1.03 eV for predicting no change, but among the metal oxides alone it was hardly better than predicting no change. Barriers for electrons failed the same check (1.6 eV off, no better than no change), and oxynitrides, the interface's own dipole and the other properties are unchecked.", "properties": {"barrier for holes": {"bar": "missed, with an error in a change of 0.63 eV, where 0.5 was allowed and predicting no change gives 1.03", "least_change_taken_as_resolved": "0.65 eV"}}, "failed": {"barrier for electrons": "an error in a change of 1.63 eV, against a bar of 0.50 and 1.60 for predicting no change"}}, "known_limit": "Against 12 measured cases on GaN and SiC, ten of this method's conduction edges were within about 0.8 eV, as often high as low. MgO's was about 3 eV too low, and that of an oxide of Al and Ti 1.5 eV too high. So a change in the barrier for electrons between insulators was no better than predicting none.", "caveats": ["By our own rule, a cell is partly crystallised if its cations' strongest Bragg peak is over half a perfect crystal's. Glassy ones have 0.15 to 0.4 of it, and some lie between.", "The hybrid's gaps of these glasses can miss those of real films by about 2 eV either way. Silica's is 9.9 eV against a measured 8.9 (Afanas'ev and Stesmans, 2000), and MgO's barriers on GaN are 2.3 eV for holes and 0.1 for electrons, against a measured 1.2 and 2.8 (Supardan and colleagues, 2019)."], "against_photoemission": "This very pair wasn't compared. In the check's Ta₂O₅ on GaN, the insulator's conduction edge over the channel's valence edge is 0.78 eV above one group's measured value, and the barrier for holes is 0.44 eV above one group's measured value. This design may miss by another amount.", "quench_ps": 13.8, "partly_crystallised": false, "strongest_bragg_peak_of_the_cations": 0.268, "barriers_ev": {"electrons": 1.45, "holes": 1.453}, "r2scan_gap_at_one_k_point_ev": 2.222, "largest_force_left_ev_angstrom": 0.167, "structure_from_learned_potential": {"lattice_angstrom": [[9.567, 5.524, 0.0], [-9.567, 5.524, 0.0], [0.0, 0.0, 46.172]], "sites_fractional": [["Ga", 0.9971, 0.5007, 0.6078], ["Ga", 0.1637, 0.8327, 0.6076], ["Ga", 0.9938, 0.9956, 0.6101], ["Ga", 0.1616, 0.3321, 0.607], ["Ga", 0.3343, 0.6655, 0.6036], ["Ga", 0.3318, 0.1682, 0.608], ["Ga", 0.4906, 0.4956, 0.6064], ["Ga", 0.6603, 0.8326, 0.6079], ["Ga", 0.4977, 0.0025, 0.6044], ["Ga", 0.665, 0.3336, 0.608], ["Ga", 0.8268, 0.6683, 0.6106], ["Ga", 0.8328, 0.1676, 0.6068], ["N", 0.1654, 0.6659, 0.5938], ["N", 0.3292, 0.0016, 0.593], ["N", 0.161, 0.1626, 0.595], ["N", 0.3253, 0.4928, 0.5916], ["N", 0.4994, 0.8366, 0.592], ["N", 0.4991, 0.3313, 0.5935], ["N", 0.6595, 0.6643, 0.5948], ["N", 0.8309, 0.9983, 0.594], ["N", 0.6683, 0.1705, 0.5932], ["N", 0.8303, 0.5038, 0.5952], ["N", 0.9939, 0.8312, 0.595], ["N", 0.9971, 0.3348, 0.5935], ["Ga", 0.1662, 0.6667, 0.5513], ["Ga", 0.3324, 0.0004, 0.5512], ["Ga", 0.1656, 0.1654, 0.5521], ["Ga", 0.3323, 0.4982, 0.5503], ["Ga", 0.501, 0.8342, 0.5504], ["Ga", 0.4999, 0.3325, 0.5515], ["Ga", 0.6662, 0.6665, 0.5521], ["Ga", 0.8335, 0.9996, 0.5518], ["Ga", 0.6676, 0.1679, 0.5511], ["Ga", 0.8327, 0.501, 0.5523], ["Ga", 0.9987, 0.8332, 0.5523], ["Ga", 0.9999, 0.3337, 0.5514], ["N", 0.0, 0.5, 0.5376], ["N", 0.1667, 0.8333, 0.5376], ["N", 0.0, 0.0, 0.5376], ["N", 0.1667, 0.3333, 0.5376], ["N", 0.3333, 0.6667, 0.5376], ["N", 0.3333, 0.1667, 0.5376], ["N", 0.5, 0.5, 0.5376], ["N", 0.6667, 0.8333, 0.5376], ["N", 0.5, 0.0, 0.5376], ["N", 0.6667, 0.3333, 0.5376], ["N", 0.8333, 0.6667, 0.5376], ["N", 0.8333, 0.1667, 0.5376], ["Ga", 0.0, 0.5, 0.4952], ["Ga", 0.1667, 0.8333, 0.4952], ["Ga", 0.0, 0.0, 0.4952], ["Ga", 0.1667, 0.3333, 0.4952], ["Ga", 0.3333, 0.6667, 0.4952], ["Ga", 0.3333, 0.1667, 0.4952], ["Ga", 0.5, 0.5, 0.4952], ["Ga", 0.6667, 0.8333, 0.4952], ["Ga", 0.5, 0.0, 0.4952], ["Ga", 0.6667, 0.3333, 0.4952], ["Ga", 0.8333, 0.6667, 0.4952], ["Ga", 0.8333, 0.1667, 0.4952], ["N", 0.1667, 0.6667, 0.4813], ["N", 0.3333, 1.0, 0.4813], ["N", 0.1667, 0.1667, 0.4813], ["N", 0.3333, 0.5, 0.4813], ["N", 0.5, 0.8333, 0.4813], ["N", 0.5, 0.3333, 0.4813], ["N", 0.6667, 0.6667, 0.4813], ["N", 0.8333, 1.0, 0.4813], ["N", 0.6667, 0.1667, 0.4813], ["N", 0.8333, 0.5, 0.4813], ["N", 0.0, 0.8333, 0.4813], ["N", 1.0, 0.3333, 0.4813], ["Ga", 0.1667, 0.6667, 0.4389], ["Ga", 0.3333, 1.0, 0.4389], ["Ga", 0.1667, 0.1667, 0.4389], ["Ga", 0.3333, 0.5, 0.4389], ["Ga", 0.5, 0.8333, 0.4389], ["Ga", 0.5, 0.3333, 0.4389], ["Ga", 0.6667, 0.6667, 0.4389], ["Ga", 0.8333, 1.0, 0.4389], ["Ga", 0.6667, 0.1667, 0.4389], ["Ga", 0.8333, 0.5, 0.4389], ["Ga", 0.0, 0.8333, 0.4389], ["Ga", 1.0, 0.3333, 0.4389], ["N", 0.0, 0.5, 0.4251], ["N", 0.1667, 0.8333, 0.4251], ["N", 0.0, 0.0, 0.4251], ["N", 0.1667, 0.3333, 0.4251], ["N", 0.3333, 0.6667, 0.4251], ["N", 0.3333, 0.1667, 0.4251], ["N", 0.5, 0.5, 0.4251], ["N", 0.6667, 0.8333, 0.4251], ["N", 0.5, 0.0, 0.4251], ["N", 0.6667, 0.3333, 0.4251], ["N", 0.8333, 0.6667, 0.4251], ["N", 0.8333, 0.1667, 0.4251], ["Ga", 0.0, 0.5, 0.3827], ["Ga", 0.1667, 0.8333, 0.3827], ["Ga", 0.0, 0.0, 0.3827], ["Ga", 0.1667, 0.3333, 0.3827], ["Ga", 0.3333, 0.6667, 0.3827], ["Ga", 0.3333, 0.1667, 0.3827], ["Ga", 0.5, 0.5, 0.3827], ["Ga", 0.6667, 0.8333, 0.3827], ["Ga", 0.5, 0.0, 0.3827], ["Ga", 0.6667, 0.3333, 0.3827], ["Ga", 0.8333, 0.6667, 0.3827], ["Ga", 0.8333, 0.1667, 0.3827], ["N", 0.1667, 0.6667, 0.3688], ["N", 0.3333, 1.0, 0.3688], ["N", 0.1667, 0.1667, 0.3688], ["N", 0.3333, 0.5, 0.3688], ["N", 0.5, 0.8333, 0.3688], ["N", 0.5, 0.3333, 0.3688], ["N", 0.6667, 0.6667, 0.3688], ["N", 0.8333, 1.0, 0.3688], ["N", 0.6667, 0.1667, 0.3688], ["N", 0.8333, 0.5, 0.3688], ["N", 0.0, 0.8333, 0.3688], ["N", 1.0, 0.3333, 0.3688], ["H", 0.3333, 1.0, 0.3467], ["H", 0.1667, 0.1667, 0.3467], ["H", 0.3333, 0.5, 0.3467], ["H", 0.5, 0.8333, 0.3467], ["H", 0.6667, 0.6667, 0.3467], ["H", 0.6667, 0.1667, 0.3467], ["H", 0.8333, 0.5, 0.3467], ["H", 0.0, 0.8333, 0.3467], ["H", 1.0, 0.3333, 0.3467], ["Ga", 0.0, 0.5044, 0.0009], ["Ga", 0.1705, 0.8379, 0.9995], ["Ga", 0.9951, 0.9972, 0.9977], ["Ga", 0.1632, 0.3385, 0.0006], ["Ga", 0.3338, 0.6695, 0.0018], ["Ga", 0.332, 0.1756, 0.0001], ["Ga", 0.4993, 0.5039, 0.0022], ["Ga", 0.6683, 0.8379, 0.9987], ["Ga", 0.496, 0.0003, 0.9987], ["Ga", 0.6714, 0.3355, 0.0], ["Ga", 0.8275, 0.664, 0.0022], ["Ga", 0.8273, 0.1607, 0.9998], ["N", 0.1654, 0.6707, 0.0151], ["N", 0.3348, 0.0078, 0.0135], ["N", 0.1588, 0.1665, 0.0132], ["N", 0.3307, 0.501, 0.0155], ["N", 0.5029, 0.8385, 0.0133], ["N", 0.5055, 0.3381, 0.0139], ["N", 0.6654, 0.6722, 0.0149], ["N", 0.8338, 0.9991, 0.0141], ["N", 0.6626, 0.1647, 0.0136], ["N", 0.8335, 0.5007, 0.0151], ["N", 0.9988, 0.8326, 0.0128], ["N", 0.9928, 0.3319, 0.0132], ["Ga", 0.1662, 0.6675, 0.0566], ["Ga", 0.3341, 0.0012, 0.0558], ["Ga", 0.1649, 0.166, 0.0557], ["Ga", 0.3328, 0.5, 0.057], ["Ga", 0.5014, 0.8348, 0.0558], ["Ga", 0.5012, 0.3337, 0.0561], ["Ga", 0.6666, 0.6681, 0.0566], ["Ga", 0.8338, 0.9995, 0.0559], ["Ga", 0.666, 0.1661, 0.0558], ["Ga", 0.8334, 0.4997, 0.0567], ["Ga", 0.0004, 0.8339, 0.0556], ["Ga", 0.9987, 0.3328, 0.0559], ["N", 0.0, 0.5, 0.0701], ["N", 0.1667, 0.8333, 0.0701], ["N", 0.0, 0.0, 0.0701], ["N", 0.1667, 0.3333, 0.0701], ["N", 0.3333, 0.6667, 0.0701], ["N", 0.3333, 0.1667, 0.0701], ["N", 0.5, 0.5, 0.0701], ["N", 0.6667, 0.8333, 0.0701], ["N", 0.5, 0.0, 0.0701], ["N", 0.6667, 0.3333, 0.0701], ["N", 0.8333, 0.6667, 0.0701], ["N", 0.8333, 0.1667, 0.0701], ["Ga", 0.0, 0.5, 0.1125], ["Ga", 0.1667, 0.8333, 0.1125], ["Ga", 0.0, 0.0, 0.1125], ["Ga", 0.1667, 0.3333, 0.1125], ["Ga", 0.3333, 0.6667, 0.1125], ["Ga", 0.3333, 0.1667, 0.1125], ["Ga", 0.5, 0.5, 0.1125], ["Ga", 0.6667, 0.8333, 0.1125], ["Ga", 0.5, 0.0, 0.1125], ["Ga", 0.6667, 0.3333, 0.1125], ["Ga", 0.8333, 0.6667, 0.1125], ["Ga", 0.8333, 0.1667, 0.1125], ["N", 0.1667, 0.6667, 0.1264], ["N", 0.3333, 1.0, 0.1264], ["N", 0.1667, 0.1667, 0.1264], ["N", 0.3333, 0.5, 0.1264], ["N", 0.5, 0.8333, 0.1264], ["N", 0.5, 0.3333, 0.1264], ["N", 0.6667, 0.6667, 0.1264], ["N", 0.8333, 1.0, 0.1264], ["N", 0.6667, 0.1667, 0.1264], ["N", 0.8333, 0.5, 0.1264], ["N", 0.0, 0.8333, 0.1264], ["N", 1.0, 0.3333, 0.1264], ["Ga", 0.1667, 0.6667, 0.1687], ["Ga", 0.3333, 1.0, 0.1687], ["Ga", 0.1667, 0.1667, 0.1687], ["Ga", 0.3333, 0.5, 0.1687], ["Ga", 0.5, 0.8333, 0.1687], ["Ga", 0.5, 0.3333, 0.1687], ["Ga", 0.6667, 0.6667, 0.1687], ["Ga", 0.8333, 1.0, 0.1687], ["Ga", 0.6667, 0.1667, 0.1687], ["Ga", 0.8333, 0.5, 0.1687], ["Ga", 0.0, 0.8333, 0.1687], ["Ga", 1.0, 0.3333, 0.1687], ["N", 0.0, 0.5, 0.1826], ["N", 0.1667, 0.8333, 0.1826], ["N", 0.0, 0.0, 0.1826], ["N", 0.1667, 0.3333, 0.1826], ["N", 0.3333, 0.6667, 0.1826], ["N", 0.3333, 0.1667, 0.1826], ["N", 0.5, 0.5, 0.1826], ["N", 0.6667, 0.8333, 0.1826], ["N", 0.5, 0.0, 0.1826], ["N", 0.6667, 0.3333, 0.1826], ["N", 0.8333, 0.6667, 0.1826], ["N", 0.8333, 0.1667, 0.1826], ["Ga", 0.0, 0.5, 0.225], ["Ga", 0.1667, 0.8333, 0.225], ["Ga", 0.0, 0.0, 0.225], ["Ga", 0.1667, 0.3333, 0.225], ["Ga", 0.3333, 0.6667, 0.225], ["Ga", 0.3333, 0.1667, 0.225], ["Ga", 0.5, 0.5, 0.225], ["Ga", 0.6667, 0.8333, 0.225], ["Ga", 0.5, 0.0, 0.225], ["Ga", 0.6667, 0.3333, 0.225], ["Ga", 0.8333, 0.6667, 0.225], ["Ga", 0.8333, 0.1667, 0.225], ["N", 0.1667, 0.6667, 0.2389], ["N", 0.3333, 1.0, 0.2389], ["N", 0.1667, 0.1667, 0.2389], ["N", 0.3333, 0.5, 0.2389], ["N", 0.5, 0.8333, 0.2389], ["N", 0.5, 0.3333, 0.2389], ["N", 0.6667, 0.6667, 0.2389], ["N", 0.8333, 1.0, 0.2389], ["N", 0.6667, 0.1667, 0.2389], ["N", 0.8333, 0.5, 0.2389], ["N", 0.0, 0.8333, 0.2389], ["N", 1.0, 0.3333, 0.2389], ["H", 0.3333, 1.0, 0.261], ["H", 0.1667, 0.1667, 0.261], ["H", 0.3333, 0.5, 0.261], ["H", 0.5, 0.8333, 0.261], ["H", 0.6667, 0.6667, 0.261], ["H", 0.6667, 0.1667, 0.261], ["H", 0.8333, 0.5, 0.261], ["H", 0.0, 0.8333, 0.261], ["H", 1.0, 0.3333, 0.261], ["Ga", 0.1247, 0.1823, 0.7648], ["Ta", 0.9601, 0.4674, 0.7972], ["O", 0.9395, 0.6046, 0.8121], ["O", 0.9368, 0.8728, 0.7975], ["O", 0.1411, 0.3102, 0.6474], ["O", 0.331, 0.2495, 0.9646], ["O", 0.6831, 0.8311, 0.9579], ["O", 0.8107, 0.6977, 0.6501], ["O", 0.1781, 0.403, 0.962], ["O", 0.5138, 0.883, 0.6884], ["O", 0.4886, 0.5405, 0.9636], ["Ta", 0.7831, 0.9894, 0.9267], ["O", 0.5957, 0.9906, 0.8411], ["Ta", 0.0003, 0.8169, 0.8286], ["O", 0.0049, 0.7547, 0.7555], ["O", 0.7764, 0.6129, 0.9637], ["Ta", 0.8226, 0.6378, 0.8862], ["O", 0.6638, 0.8544, 0.6481], ["O", 0.9634, 0.9916, 0.6519], ["O", 0.1945, 0.8971, 0.9611], ["O", 0.0795, 0.9767, 0.8536], ["O", 0.9658, 0.9698, 0.9575], ["Ga", 0.5859, 0.7752, 0.7358], ["O", 0.3452, 0.9341, 0.7577], ["O", 0.1879, 0.2394, 0.9162], ["Ta", 0.5072, 0.8396, 0.8703], ["O", 0.4881, 0.4234, 0.9158], ["Ga", 0.6632, 0.1736, 0.94], ["O", 0.4466, 0.4367, 0.6441], ["O", 0.1949, 0.9943, 0.9112], ["O", 0.3451, 0.2114, 0.8753], ["Ta", 0.3444, 0.3284, 0.6751], ["Ta", 0.251, 0.5511, 0.7462], ["O", 0.6399, 0.1369, 0.694], ["O", 0.6513, 0.9739, 0.7398], ["Ta", 0.3254, 0.3804, 0.9388], ["O", 0.6177, 0.2453, 0.8609], ["O", 0.9384, 0.0147, 0.9023], ["Ga", 0.1512, 0.6766, 0.8824], ["O", 0.2387, 0.7632, 0.9189], ["O", 0.6464, 0.5639, 0.8043], ["O", 0.4904, 0.0149, 0.9572], ["O", 0.5015, 0.0178, 0.644], ["O", 0.7608, 0.4583, 0.906], ["O", 0.1214, 0.5122, 0.717], ["O", 0.7991, 0.2905, 0.811], ["Ga", 0.045, 0.8797, 0.939], ["O", 0.0192, 0.6944, 0.7017], ["O", 0.7158, 0.5293, 0.7412], ["O", 0.4485, 0.5812, 0.7541], ["O", 0.0149, 0.7013, 0.8662], ["Ta", 0.1983, 0.3495, 0.8299], ["O", 0.41, 0.653, 0.6384], ["Ga", 0.652, 0.657, 0.9445], ["O", 0.9554, 0.2403, 0.7059], ["Ta", 0.8023, 0.8227, 0.6769], ["Ta", 0.6276, 0.1635, 0.8286], ["O", 0.8823, 0.8305, 0.712], ["O", 0.8149, 0.7228, 0.8499], ["O", 0.8355, 0.4409, 0.7003], ["Ta", 0.0677, 0.5806, 0.6836], ["O", 0.3211, 0.5363, 0.9185], ["O", 0.7818, 0.1047, 0.9616], ["O", 0.1764, 0.6241, 0.774], ["Ta", 0.4089, 0.1489, 0.7673], ["O", 0.3159, 0.7186, 0.8642], ["O", 0.2263, 0.096, 0.7569], ["O", 0.3137, 0.7022, 0.9643], ["O", 0.8069, 0.0017, 0.6899], ["O", 0.5374, 0.163, 0.7394], ["O", 0.4943, 0.3298, 0.6961], ["O", 0.7258, 0.7044, 0.9082], ["O", 0.1562, 0.2095, 0.8039], ["O", 0.3875, 0.4621, 0.8325], ["O", 0.097, 0.4368, 0.8179], ["O", 0.4652, 0.3389, 0.7692], ["Ta", 0.4326, 0.6848, 0.6769], ["O", 0.3457, 0.9873, 0.699], ["Ga", 0.835, 0.0824, 0.727], ["O", 0.8354, 0.1616, 0.6471], ["O", 0.9566, 0.7089, 0.9208], ["Ga", 0.1727, 0.7996, 0.7735], ["Ga", 0.9009, 0.5869, 0.7334], ["O", 0.7224, 0.3363, 0.961], ["Ta", 0.6579, 0.3138, 0.6877], ["O", 0.1659, 0.1899, 0.6918], ["Ga", 0.906, 0.8567, 0.7564], ["Ta", 0.348, 0.9629, 0.9257], ["Ta", 0.0005, 0.1705, 0.6727], ["Ga", 0.5872, 0.5869, 0.8401], ["O", 0.1743, 0.8443, 0.6464], ["O", 0.5116, 0.1837, 0.9192], ["O", 0.708, 0.7548, 0.7595], ["Ta", 0.1887, 0.5676, 0.9376], ["O", 0.6188, 0.8667, 0.9043], ["O", 0.478, 0.1336, 0.805], ["O", 0.9123, 0.4576, 0.759], ["O", 0.4397, 0.9579, 0.8928], ["O", 0.6319, 0.4889, 0.8663], ["O", 0.1147, 0.2453, 0.8627], ["O", 0.0713, 0.516, 0.9039], ["Ga", 0.6599, 0.0196, 0.664], ["Ta", 0.5231, 0.3135, 0.8901], ["O", 0.669, 0.3337, 0.6488], ["O", 0.3306, 0.1603, 0.6491], ["Ta", 0.1274, 0.1043, 0.8856], ["O", 0.0083, 0.5295, 0.9606], ["O", 0.26, 0.6856, 0.677], ["Ta", 0.5938, 0.5407, 0.7667], ["O", 0.9484, 0.0506, 0.752], ["O", 0.1797, 0.3665, 0.757], ["O", 0.171, 0.8511, 0.8105], ["O", 0.3977, 0.7501, 0.731], ["O", 0.9968, 0.5044, 0.6473], ["Ga", 0.8501, 0.5168, 0.9423], ["O", 0.7546, 0.1303, 0.9113], ["Ta", 0.469, 0.9687, 0.7224], ["O", 0.6122, 0.7175, 0.6977], ["O", 0.3491, 0.4949, 0.693], ["O", 0.5648, 0.7317, 0.851], ["Ga", 0.3292, 0.9928, 0.6599]]}, "structure_after_r2scan": {"lattice_angstrom": [[9.567, 5.524, 0.0], [-9.567, 5.524, 0.0], [0.0, 0.0, 46.172]], "sites_fractional": [["Ga", 0.9994, 0.4979, 0.6079], ["Ga", 0.1649, 0.8284, 0.6074], ["Ga", 0.9967, 0.997, 0.61], ["Ga", 0.1633, 0.3304, 0.6068], ["Ga", 0.3413, 0.6629, 0.604], ["Ga", 0.3342, 0.1686, 0.6087], ["Ga", 0.4915, 0.4968, 0.6067], ["Ga", 0.6612, 0.8284, 0.6079], ["Ga", 0.5007, 0.0017, 0.6042], ["Ga", 0.6648, 0.3323, 0.6096], ["Ga", 0.8294, 0.6676, 0.6105], ["Ga", 0.8335, 0.1655, 0.6063], ["N", 0.17, 0.664, 0.5943], ["N", 0.3293, 0.9984, 0.5938], ["N", 0.1634, 0.162, 0.5949], ["N", 0.3246, 0.4892, 0.5909], ["N", 0.5021, 0.8364, 0.5918], ["N", 0.5009, 0.3298, 0.5934], ["N", 0.6636, 0.6629, 0.5943], ["N", 0.832, 0.9961, 0.594], ["N", 0.6696, 0.1704, 0.5934], ["N", 0.8328, 0.502, 0.5959], ["N", 0.9985, 0.8315, 0.5954], ["N", 0.9983, 0.3329, 0.5935], ["Ga", 0.167, 0.6663, 0.5515], ["Ga", 0.3323, 0.0003, 0.5515], ["Ga", 0.1662, 0.1656, 0.5521], ["Ga", 0.3323, 0.4978, 0.55], ["Ga", 0.5013, 0.8342, 0.5503], ["Ga", 0.5004, 0.3323, 0.5517], ["Ga", 0.6666, 0.6661, 0.5519], ["Ga", 0.8335, 0.9992, 0.5518], ["Ga", 0.6678, 0.1685, 0.5513], ["Ga", 0.8325, 0.5004, 0.5526], ["Ga", 0.9991, 0.8333, 0.5523], ["Ga", 0.0002, 0.3336, 0.5513], ["N", 0.0, 0.5, 0.5376], ["N", 0.1667, 0.8333, 0.5376], ["N", 0.0, 0.0, 0.5376], ["N", 0.1667, 0.3333, 0.5376], ["N", 0.3333, 0.6667, 0.5376], ["N", 0.3333, 0.1667, 0.5376], ["N", 0.5, 0.5, 0.5376], ["N", 0.6667, 0.8333, 0.5376], ["N", 0.5, 0.0, 0.5376], ["N", 0.6667, 0.3333, 0.5376], ["N", 0.8333, 0.6667, 0.5376], ["N", 0.8333, 0.1667, 0.5376], ["Ga", 0.0, 0.5, 0.4952], ["Ga", 0.1667, 0.8333, 0.4952], ["Ga", 0.0, 0.0, 0.4952], ["Ga", 0.1667, 0.3333, 0.4952], ["Ga", 0.3333, 0.6667, 0.4952], ["Ga", 0.3333, 0.1667, 0.4952], ["Ga", 0.5, 0.5, 0.4952], ["Ga", 0.6667, 0.8333, 0.4952], ["Ga", 0.5, 0.0, 0.4952], ["Ga", 0.6667, 0.3333, 0.4952], ["Ga", 0.8333, 0.6667, 0.4952], ["Ga", 0.8333, 0.1667, 0.4952], ["N", 0.1667, 0.6667, 0.4813], ["N", 0.3333, 1.0, 0.4813], ["N", 0.1667, 0.1667, 0.4813], ["N", 0.3333, 0.5, 0.4813], ["N", 0.5, 0.8333, 0.4813], ["N", 0.5, 0.3333, 0.4813], ["N", 0.6667, 0.6667, 0.4813], ["N", 0.8333, 1.0, 0.4813], ["N", 0.6667, 0.1667, 0.4813], ["N", 0.8333, 0.5, 0.4813], ["N", 0.0, 0.8333, 0.4813], ["N", 1.0, 0.3333, 0.4813], ["Ga", 0.1667, 0.6667, 0.4389], ["Ga", 0.3333, 1.0, 0.4389], ["Ga", 0.1667, 0.1667, 0.4389], ["Ga", 0.3333, 0.5, 0.4389], ["Ga", 0.5, 0.8333, 0.4389], ["Ga", 0.5, 0.3333, 0.4389], ["Ga", 0.6667, 0.6667, 0.4389], ["Ga", 0.8333, 1.0, 0.4389], ["Ga", 0.6667, 0.1667, 0.4389], ["Ga", 0.8333, 0.5, 0.4389], ["Ga", 0.0, 0.8333, 0.4389], ["Ga", 1.0, 0.3333, 0.4389], ["N", 0.0, 0.5, 0.4251], ["N", 0.1667, 0.8333, 0.4251], ["N", 0.0, 0.0, 0.4251], ["N", 0.1667, 0.3333, 0.4251], ["N", 0.3333, 0.6667, 0.4251], ["N", 0.3333, 0.1667, 0.4251], ["N", 0.5, 0.5, 0.4251], ["N", 0.6667, 0.8333, 0.4251], ["N", 0.5, 0.0, 0.4251], ["N", 0.6667, 0.3333, 0.4251], ["N", 0.8333, 0.6667, 0.4251], ["N", 0.8333, 0.1667, 0.4251], ["Ga", 0.0, 0.5, 0.3827], ["Ga", 0.1667, 0.8333, 0.3827], ["Ga", 0.0, 0.0, 0.3827], ["Ga", 0.1667, 0.3333, 0.3827], ["Ga", 0.3333, 0.6667, 0.3827], ["Ga", 0.3333, 0.1667, 0.3827], ["Ga", 0.5, 0.5, 0.3827], ["Ga", 0.6667, 0.8333, 0.3827], ["Ga", 0.5, 0.0, 0.3827], ["Ga", 0.6667, 0.3333, 0.3827], ["Ga", 0.8333, 0.6667, 0.3827], ["Ga", 0.8333, 0.1667, 0.3827], ["N", 0.1667, 0.6667, 0.3688], ["N", 0.3333, 1.0, 0.3688], ["N", 0.1667, 0.1667, 0.3688], ["N", 0.3333, 0.5, 0.3688], ["N", 0.5, 0.8333, 0.3688], ["N", 0.5, 0.3333, 0.3688], ["N", 0.6667, 0.6667, 0.3688], ["N", 0.8333, 1.0, 0.3688], ["N", 0.6667, 0.1667, 0.3688], ["N", 0.8333, 0.5, 0.3688], ["N", 0.0, 0.8333, 0.3688], ["N", 1.0, 0.3333, 0.3688], ["H", 0.3333, 1.0, 0.3467], ["H", 0.1667, 0.1667, 0.3467], ["H", 0.3333, 0.5, 0.3467], ["H", 0.5, 0.8333, 0.3467], ["H", 0.6667, 0.6667, 0.3467], ["H", 0.6667, 0.1667, 0.3467], ["H", 0.8333, 0.5, 0.3467], ["H", 0.0, 0.8333, 0.3467], ["H", 1.0, 0.3333, 0.3467], ["Ga", 0.0026, 0.5045, 0.0008], ["Ga", 0.173, 0.8389, 0.9998], ["Ga", 0.9979, 0.9977, 0.9976], ["Ga", 0.1659, 0.3389, 0.0004], ["Ga", 0.336, 0.6704, 0.0017], ["Ga", 0.3346, 0.1758, 0.9998], ["Ga", 0.5023, 0.5046, 0.002], ["Ga", 0.6712, 0.8388, 0.9984], ["Ga", 0.499, 0.0015, 0.999], ["Ga", 0.6738, 0.3355, 0.9999], ["Ga", 0.8305, 0.6644, 0.0021], ["Ga", 0.83, 0.1608, 1.0], ["N", 0.1679, 0.6713, 0.0149], ["N", 0.3373, 0.0085, 0.0136], ["N", 0.162, 0.1677, 0.0129], ["N", 0.3335, 0.5019, 0.0151], ["N", 0.5056, 0.8391, 0.0132], ["N", 0.5076, 0.3385, 0.0137], ["N", 0.6682, 0.6729, 0.0146], ["N", 0.8364, 0.9991, 0.014], ["N", 0.6655, 0.1654, 0.0137], ["N", 0.8362, 0.5011, 0.0149], ["N", 0.0015, 0.8334, 0.0128], ["N", 0.9959, 0.3327, 0.0131], ["Ga", 0.1664, 0.6675, 0.0565], ["Ga", 0.3344, 0.0014, 0.0559], ["Ga", 0.1652, 0.1662, 0.0555], ["Ga", 0.3331, 0.5001, 0.0568], ["Ga", 0.5018, 0.8349, 0.0558], ["Ga", 0.5014, 0.3338, 0.056], ["Ga", 0.6669, 0.6683, 0.0565], ["Ga", 0.834, 0.9994, 0.0559], ["Ga", 0.6662, 0.1662, 0.0559], ["Ga", 0.8336, 0.4998, 0.0567], ["Ga", 0.0006, 0.834, 0.0556], ["Ga", 0.9991, 0.3329, 0.0559], ["N", 0.0, 0.5, 0.0701], ["N", 0.1667, 0.8333, 0.0701], ["N", 0.0, 0.0, 0.0701], ["N", 0.1667, 0.3333, 0.0701], ["N", 0.3333, 0.6667, 0.0701], ["N", 0.3333, 0.1667, 0.0701], ["N", 0.5, 0.5, 0.0701], ["N", 0.6667, 0.8333, 0.0701], ["N", 0.5, 0.0, 0.0701], ["N", 0.6667, 0.3333, 0.0701], ["N", 0.8333, 0.6667, 0.0701], ["N", 0.8333, 0.1667, 0.0701], ["Ga", 0.0, 0.5, 0.1125], ["Ga", 0.1667, 0.8333, 0.1125], ["Ga", 0.0, 0.0, 0.1125], ["Ga", 0.1667, 0.3333, 0.1125], ["Ga", 0.3333, 0.6667, 0.1125], ["Ga", 0.3333, 0.1667, 0.1125], ["Ga", 0.5, 0.5, 0.1125], ["Ga", 0.6667, 0.8333, 0.1125], ["Ga", 0.5, 0.0, 0.1125], ["Ga", 0.6667, 0.3333, 0.1125], ["Ga", 0.8333, 0.6667, 0.1125], ["Ga", 0.8333, 0.1667, 0.1125], ["N", 0.1667, 0.6667, 0.1264], ["N", 0.3333, 1.0, 0.1264], ["N", 0.1667, 0.1667, 0.1264], ["N", 0.3333, 0.5, 0.1264], ["N", 0.5, 0.8333, 0.1264], ["N", 0.5, 0.3333, 0.1264], ["N", 0.6667, 0.6667, 0.1264], ["N", 0.8333, 1.0, 0.1264], ["N", 0.6667, 0.1667, 0.1264], ["N", 0.8333, 0.5, 0.1264], ["N", 0.0, 0.8333, 0.1264], ["N", 1.0, 0.3333, 0.1264], ["Ga", 0.1667, 0.6667, 0.1687], ["Ga", 0.3333, 1.0, 0.1687], ["Ga", 0.1667, 0.1667, 0.1687], ["Ga", 0.3333, 0.5, 0.1687], ["Ga", 0.5, 0.8333, 0.1687], ["Ga", 0.5, 0.3333, 0.1687], ["Ga", 0.6667, 0.6667, 0.1687], ["Ga", 0.8333, 1.0, 0.1687], ["Ga", 0.6667, 0.1667, 0.1687], ["Ga", 0.8333, 0.5, 0.1687], ["Ga", 0.0, 0.8333, 0.1687], ["Ga", 1.0, 0.3333, 0.1687], ["N", 0.0, 0.5, 0.1826], ["N", 0.1667, 0.8333, 0.1826], ["N", 0.0, 0.0, 0.1826], ["N", 0.1667, 0.3333, 0.1826], ["N", 0.3333, 0.6667, 0.1826], ["N", 0.3333, 0.1667, 0.1826], ["N", 0.5, 0.5, 0.1826], ["N", 0.6667, 0.8333, 0.1826], ["N", 0.5, 0.0, 0.1826], ["N", 0.6667, 0.3333, 0.1826], ["N", 0.8333, 0.6667, 0.1826], ["N", 0.8333, 0.1667, 0.1826], ["Ga", 0.0, 0.5, 0.225], ["Ga", 0.1667, 0.8333, 0.225], ["Ga", 0.0, 0.0, 0.225], ["Ga", 0.1667, 0.3333, 0.225], ["Ga", 0.3333, 0.6667, 0.225], ["Ga", 0.3333, 0.1667, 0.225], ["Ga", 0.5, 0.5, 0.225], ["Ga", 0.6667, 0.8333, 0.225], ["Ga", 0.5, 0.0, 0.225], ["Ga", 0.6667, 0.3333, 0.225], ["Ga", 0.8333, 0.6667, 0.225], ["Ga", 0.8333, 0.1667, 0.225], ["N", 0.1667, 0.6667, 0.2389], ["N", 0.3333, 1.0, 0.2389], ["N", 0.1667, 0.1667, 0.2389], ["N", 0.3333, 0.5, 0.2389], ["N", 0.5, 0.8333, 0.2389], ["N", 0.5, 0.3333, 0.2389], ["N", 0.6667, 0.6667, 0.2389], ["N", 0.8333, 1.0, 0.2389], ["N", 0.6667, 0.1667, 0.2389], ["N", 0.8333, 0.5, 0.2389], ["N", 0.0, 0.8333, 0.2389], ["N", 1.0, 0.3333, 0.2389], ["H", 0.3333, 1.0, 0.261], ["H", 0.1667, 0.1667, 0.261], ["H", 0.3333, 0.5, 0.261], ["H", 0.5, 0.8333, 0.261], ["H", 0.6667, 0.6667, 0.261], ["H", 0.6667, 0.1667, 0.261], ["H", 0.8333, 0.5, 0.261], ["H", 0.0, 0.8333, 0.261], ["H", 1.0, 0.3333, 0.261], ["Ga", 0.1455, 0.1971, 0.76], ["Ta", 0.9742, 0.4639, 0.7956], ["O", 0.951, 0.6002, 0.8102], ["O", 0.9529, 0.8689, 0.7965], ["O", 0.1501, 0.3159, 0.6473], ["O", 0.3353, 0.2422, 0.9634], ["O", 0.6902, 0.8316, 0.9576], ["O", 0.8241, 0.7036, 0.6498], ["O", 0.1817, 0.3959, 0.9613], ["O", 0.5414, 0.8862, 0.6894], ["O", 0.4971, 0.5351, 0.9628], ["Ta", 0.7956, 0.9911, 0.9262], ["O", 0.5999, 0.9902, 0.8396], ["Ta", 0.0136, 0.8106, 0.8278], ["O", 0.0296, 0.7592, 0.7534], ["O", 0.7863, 0.6166, 0.9633], ["Ta", 0.8325, 0.6355, 0.8859], ["O", 0.6714, 0.8543, 0.6486], ["O", 0.9747, 0.9991, 0.6514], ["O", 0.1977, 0.8929, 0.9611], ["O", 0.092, 0.9692, 0.8531], ["O", 0.9722, 0.9705, 0.9572], ["Ga", 0.6011, 0.7837, 0.7356], ["O", 0.3677, 0.9475, 0.7573], ["O", 0.1982, 0.2418, 0.9139], ["Ta", 0.5192, 0.844, 0.8694], ["O", 0.4914, 0.4167, 0.9142], ["Ga", 0.6719, 0.1727, 0.94], ["O", 0.4455, 0.4165, 0.6427], ["O", 0.205, 0.9941, 0.9111], ["O", 0.3547, 0.2055, 0.8743], ["Ta", 0.3443, 0.3313, 0.6752], ["Ta", 0.2672, 0.564, 0.7408], ["O", 0.6482, 0.1318, 0.6938], ["O", 0.6678, 0.9839, 0.7405], ["Ta", 0.3332, 0.3768, 0.9381], ["O", 0.6277, 0.2465, 0.8588], ["O", 0.9513, 0.0138, 0.9018], ["Ga", 0.163, 0.6744, 0.8818], ["O", 0.2432, 0.7596, 0.9186], ["O", 0.6523, 0.5693, 0.8042], ["O", 0.4948, 0.0154, 0.9576], ["O", 0.5045, 0.0089, 0.6439], ["O", 0.7712, 0.4561, 0.9057], ["O", 0.1594, 0.5599, 0.709], ["O", 0.8148, 0.2887, 0.8092], ["Ga", 0.0526, 0.8813, 0.9383], ["O", 0.0147, 0.6853, 0.699], ["O", 0.7461, 0.5457, 0.7456], ["O", 0.4635, 0.5904, 0.7514], ["O", 0.0243, 0.6941, 0.8652], ["Ta", 0.216, 0.3535, 0.828], ["O", 0.4508, 0.6451, 0.6336], ["Ga", 0.6599, 0.6583, 0.9441], ["O", 0.9598, 0.2486, 0.7056], ["Ta", 0.8264, 0.8314, 0.6776], ["Ta", 0.6396, 0.1657, 0.8265], ["O", 0.9111, 0.8429, 0.7118], ["O", 0.8258, 0.72, 0.8491], ["O", 0.8093, 0.4327, 0.7036], ["Ta", 0.1202, 0.6472, 0.6749], ["O", 0.3306, 0.5363, 0.9189], ["O", 0.7842, 0.1031, 0.962], ["O", 0.1975, 0.6307, 0.7706], ["Ta", 0.423, 0.1604, 0.7646], ["O", 0.3282, 0.721, 0.8634], ["O", 0.2417, 0.1041, 0.7533], ["O", 0.3188, 0.6991, 0.9639], ["O", 0.8259, 0.0074, 0.6905], ["O", 0.546, 0.176, 0.7347], ["O", 0.4851, 0.3266, 0.6969], ["O", 0.7312, 0.6985, 0.9075], ["O", 0.1886, 0.2318, 0.7987], ["O", 0.4022, 0.4656, 0.8338], ["O", 0.1168, 0.4434, 0.8159], ["O", 0.4805, 0.3499, 0.7662], ["Ta", 0.4751, 0.6977, 0.6722], ["O", 0.3484, 0.9672, 0.6981], ["Ga", 0.8496, 0.0897, 0.7278], ["O", 0.8408, 0.163, 0.6466], ["O", 0.9656, 0.71, 0.92], ["Ga", 0.1948, 0.804, 0.7724], ["Ga", 0.9194, 0.5831, 0.7322], ["O", 0.726, 0.3361, 0.961], ["Ta", 0.6467, 0.3034, 0.6898], ["O", 0.1674, 0.1943, 0.6927], ["Ga", 0.927, 0.8594, 0.7558], ["Ta", 0.3536, 0.9573, 0.926], ["Ta", 0.0063, 0.1794, 0.673], ["Ga", 0.6022, 0.5916, 0.8407], ["O", 0.1764, 0.8233, 0.6483], ["O", 0.5249, 0.1829, 0.9181], ["O", 0.727, 0.7668, 0.7585], ["Ta", 0.1937, 0.5625, 0.9374], ["O", 0.636, 0.8723, 0.9032], ["O", 0.4971, 0.1477, 0.802], ["O", 0.9378, 0.4554, 0.7567], ["O", 0.4521, 0.9541, 0.8941], ["O", 0.6438, 0.4876, 0.866], ["O", 0.1245, 0.2349, 0.8589], ["O", 0.0822, 0.5134, 0.9031], ["Ga", 0.6712, 0.0245, 0.6641], ["Ta", 0.5334, 0.3099, 0.8889], ["O", 0.6632, 0.3257, 0.65], ["O", 0.3229, 0.1439, 0.6492], ["Ta", 0.1396, 0.1027, 0.8841], ["O", 0.0131, 0.5264, 0.9604], ["O", 0.3151, 0.7125, 0.668], ["Ta", 0.6103, 0.5527, 0.7663], ["O", 0.9656, 0.0572, 0.7514], ["O", 0.1904, 0.3747, 0.7489], ["O", 0.1848, 0.8457, 0.8099], ["O", 0.4175, 0.766, 0.7313], ["O", 0.0152, 0.5134, 0.6478], ["Ga", 0.8552, 0.5154, 0.9423], ["O", 0.7727, 0.136, 0.9116], ["Ta", 0.4874, 0.9733, 0.7216], ["O", 0.6389, 0.7241, 0.6979], ["O", 0.3731, 0.5097, 0.6901], ["O", 0.579, 0.7356, 0.8513], ["Ga", 0.3376, 0.9898, 0.6598]]}, "definitions": "The barrier for holes is the channel's valence edge less the insulator's, and that for electrons is the insulator's conduction edge less the channel's. By our own rule, the glass's valence edge passes over one filled level for every 20 anions, which in oxides usually puts it 0.2 to 0.7 eV under the highest, and with nitrogen can put it further. Its conduction edge passes over up to as many empty levels that are spread over fewer than ten atoms.", "run_times": ["r²SCAN and HSE06 on the channel's crystal (4 atoms): 11 s on 16 vCPUs (Intel Xeon).", "melt, quench and vibrations of the glass with PET-MAD, 6 runs (105 atoms): 2,636 to 2,889 s each on 4 vCPUs (AMD EPYC).", "r²SCAN relaxation of the glass in the DFT code, 6 runs (105 atoms): 192 to 932 s each on 16 vCPUs (AMD EPYC, Intel Xeon).", "levels of the glass in the DFT code, once with HSE06 and twice with dielectric-dependent PBE0, 6 runs (105 atoms): 303 to 545 s each on 16 vCPUs (AMD EPYC, Intel Xeon).", "melt and quench of the insulator on the channel with PET-MAD, 10 runs (289 atoms): 1,461 to 2,188 s each on 16 vCPUs (AMD EPYC).", "r²SCAN relaxation of the stack in the DFT code, 10 runs (379 atoms): 429 to 656 s each on 16 vCPUs (AMD EPYC, Intel Xeon)."]}